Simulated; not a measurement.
{"formula": "Ru5Rh3", "space_group": "Pmm2", "property": "plasma frequency and Fermi velocity", "method": {"name": "r²SCAN", "program": "The DFT code and BoltzTraP2 26.3.1", "known_error": "In our tests on 28 metals, its plasma frequencies missed the measured ones by 13% in the median and were mostly too high, most of all in the magnets Fe and FeSn, at 1.7 and 2.6 times the measured."}, "notes": ["BoltzTraP2 interpolated the bands from 2123 irreducible k-points. The sums over the Fermi surface are at 300 K, without spin–orbit coupling. The plasma frequency is Drude's, unscreened. All electrons are taken to have one mean free path λ, which isn't calculated. Correlations that make electrons heavier are left out."], "values": {"plasma_frequency_eV": 6.58, "rms_fermi_velocity_1e5_m_per_s": 4.93, "resistivity_times_mean_free_path_1e-16_ohm_m2": 6.02, "lowest_plasma_frequency_eV": 5.83, "highest_plasma_frequency_eV": 7.4, "resistivity_times_mean_free_path_along_best_axis_1e-16_ohm_m2": 4.88, "resistivity_times_mean_free_path_along_worst_axis_1e-16_ohm_m2": 7.8}, "structure": {"cell": {"a": 2.705, "b": 4.276, "c": 9.386}, "sites": [["Ru", "1a", 0, 0, 0], ["Ru", "1a", 0, 0, 0.494], ["Ru", "1b", 0, 0.5, 0.1653], ["Ru", "1c", 0.5, 0, 0.2479], ["Ru", "1d", 0.5, 0.5, 0.4104], ["Rh", "1b", 0, 0.5, 0.6611], ["Rh", "1c", 0.5, 0, 0.7475], ["Rh", "1d", 0.5, 0.5, 0.9156]], "relaxed_in": "r²SCAN", "starting_structure": "a calculated one from the Alexandria database"}, "ground_state": {"method": "r²SCAN", "program": "dft", "energy_above_hull_meV_per_atom": 11, "magnetic_order": "none"}, "notes_on_the_results": {"notes": ["The plasma frequency is 7.40 eV along a, 6.41 along b and 5.83 along c, with a root mean square of 6.58. On their own k-mesh, these sums have 0.93 states per eV and atom at the Fermi level.", "The resistivity times λ is 4.88 × 10⁻¹⁶ Ω m² along a, 6.04 along b and 7.80 along c, with a harmonic mean of 6.02."]}, "run_times": {"this_property": ["r²SCAN single point with band energies (8 atoms, 396 k-points, bands at 138 k-points): 28 s on 4 vCPUs (AMD EPYC).", "r²SCAN single point with band energies, 7 runs (8 atoms, 396 k-points): from 14 s (bands at 322 k-points) to 28 s (bands at 1,061 k-points) on 16 vCPUs (AMD EPYC), summing to 2.5 min.", "BoltzTraP2, band interpolation and Boltzmann transport, 4 runs (8 atoms, 13 bands): from 17 s (138 irreducible k-points) to 67 s (2,123 irreducible k-points) on 4 vCPUs (AMD EPYC), summing to 2.2 min.", "Together these used 50 vCPU-minutes."]}}